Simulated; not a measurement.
{"formula": "Mg4IrZn", "space_group": "I4/mcm", "property": "orbital make-up of the electronic states", "method": {"name": "r²SCAN, with Löwdin's projections of the states", "program": "our DFT code", "known_error": "In our tests on 61 crystals, our DFT code and VASP agreed within 0.05 eV on a centre and 1 point on a share nine times in ten, but another choice of orbitals often changes a share by 10 to 60% of itself, and typically moves a centre by 0.1 eV, or by 0.3 for an early metal's d and 0.7 for a metal's p."}, "notes": ["Our DFT code projects the states on free atoms' orbitals, made orthogonal by Löwdin's method, and our own script averages over energy, so counts and shares are approximate.", "A shell's centre is the mean energy of the middle 80% of its filled states, over all its element's atoms, and its marks are the means around their 10% and 90% points. Its count includes its share of the bonds, so a formally empty shell has one too.", "In our tests against measurement (in arXiv:1505.05245 and arXiv:2007.11150), r²SCAN put the d states of Zn and Cd 1.6 to 3.2 eV too high.", "Energies are from the Fermi level, and states are counted down to −12 eV, or −17 for Zn 3d. A shell may have gaps between its marks, so its centre is a mean and needn't be a level. Weight in a distant band can pull a mark far out, and the centre too.", "Densities of states are of both spins, and are converged to about 5%, except beside narrow peaks and in dips. Those at the Fermi level are averaged over about 0.1 eV, so beside a steep edge they take in its tail.", "These states are calculated without spin–orbit coupling, which would split Ir 5d."], "caution": "Some of these results are doubtful; see the notes after them.", "values": {"filled_shells": {"Ir 5d": {"electrons_per_atom": 8.8, "centre_eV": -2.62, "lower_mark_eV": -3.7, "upper_mark_eV": -1.4}, "Zn 3d": {"electrons_per_atom": 10.0, "centre_eV": -7.55, "lower_mark_eV": -7.6, "upper_mark_eV": -7.5}}, "states_at_the_fermi_level_per_eV_per_atom": 0.44, "mean_states_per_eV_per_atom_in_ranges_from_the_fermi_level": {"−1.5 to 0 eV": 0.37, "−0.3 to 0 eV": 0.38, "0 to 0.3 eV": 0.44, "0 to 1.5 eV": 0.36}, "shares_at_the_fermi_level_percent": {"Ir 5d": 20, "the rest": 79}, "states_at_the_fermi_level_per_eV_per_atom_of_its_element": {"Ir 5d": 0.53, "Zn 3d": 0.01}}, "structure": {"cell": {"a": 6.474, "c": 10.941}, "sites": [["Mg", "16l", 0.1742, 0.6742, 0.138], ["Ir", "4a", 0, 0, 0.25], ["Zn", "4c", 0, 0, 0]], "relaxed_in": "r²SCAN", "starting_structure": "a calculated one from the Alexandria database"}, "ground_state": {"method": "r²SCAN", "program": "our DFT code", "energy_above_hull_meV_per_atom": 64, "magnetic_order": "none"}, "notes_on_the_results": {"notes": ["Within 1.5 eV of the Fermi level the density of states, per eV and atom and averaged over about 0.1 eV, is highest (0.47) at −1.20 eV. Within 1.5 eV of the Fermi level it is lowest (0.24) at −1.45 eV.", "The rest of the states lies in shells that aren't named, such as most elements' outer s, or in no orbital, as between the atoms. At the Fermi level it is so large that the named shells are a poor description. Most metals' empty p shells aren't projected on, so their neighbours' counts and shares take in part of that weight."]}, "run_times": {"this_property": ["Our DFT code, r²SCAN single point with density of states (12 atoms, 7×7×7 k-mesh, 12×12×12 k-mesh for the density of states): 18 s on 16 vCPUs (AMD EPYC)."]}}